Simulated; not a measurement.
{"formula": "CaCdUF8", "space_group": "I-4m2", "property": "Bader charges", "method": {"name": "r²SCAN+U (U = 1 eV on uranium), with Bader's analysis of the density", "program": "our DFT code", "known_error": "In our tests on over 100 crystals, our DFT code's and VASP's mean charges of an element differed by 0.01 e in the median, and by about 0.3 e at most, in perchlorates, where our DFT code's match a calculation with all the electrons."}, "notes": ["A Bader charge is not an oxidation state: in a salt it's usually smaller, and in an alloy it also counts how the atoms share the space.", "Our own script averages the atoms' charges, and gives any maximum of the density on a bond between two like atoms of a non-metal or metalloid to those atoms.", "The values leave out spin–orbit coupling.", "The remaining notes are on the crystal's structure and ground state.", "The ground state's moments on uranium are the spins alone, without the orbital moments that spin–orbit coupling brings. The real moments on uranium, and their order, may be quite different, or they may vanish.", "In our tests on UO₂, CeO₂ and CeF₃, the gap in r²SCAN+U was about 1 to 3 eV too narrow (against the measured gaps in Chen and Kaltsoyannis, J. Phys. Chem. C 126, 11426, 2022; Lukens et al., Chemical Science, 2023; and Itoh et al., Journal of Luminescence, 2009).", "r²SCAN+U can choose the wrong magnetic order, or give one to a crystal that really has none."], "caution": "The crystal's structure or ground state is in some doubt; see the notes after the results.", "structure": {"cell": {"a": 5.463, "c": 10.994}, "sites": [["Ca", "2a", 0, 0, 0], ["Cd", "2c", 0, 0.5, 0.25], ["U", "2d", 0, 0.5, 0.75], ["F", "16j", 0.2347, 0.2425, 0.8663]], "relaxed_in": "r²SCAN+U (U = 1 eV on uranium)", "starting_structure": "a calculated one, made by putting other elements into a structure from the Materials Project or the Crystallography Open Database and relaxing it with the learned potential PET-OMat"}, "values": {"mean_charges_e": {"Ca": 1.71, "Cd": 1.55, "U": 2.9, "F": -0.77}, "mean_basin_volumes_Å3": {"Ca": 11.5, "Cd": 13.9, "U": 16.1, "F": 14.8}}, "ground_state": {"method": "r²SCAN+U", "program": "our DFT code", "energy_above_hull_meV_per_atom": 79, "magnetic_order": "ferromagnetic", "kind_of_order_is_decided_in_this_method": false}, "notes_on_the_results": {"notes": ["The basins leave out 3% of the cell, where the density is under 0.001 electrons per bohr³.", "The remaining notes are on the crystal's structure and ground state.", "The magnetic order is undecided, since the lowest states are too close to rank with confidence."]}, "run_times": {"this_property": ["Our DFT code, r²SCAN+U single point with Bader charges (11 atoms, 256 k-points, spin-polarised): 60 s on 4 vCPUs (Intel Xeon)."]}}